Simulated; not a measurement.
{"formula": "La6PtAs2S3", "space_group": "C2/m", "property": "electric field gradients and quadrupole couplings", "method": {"name": "r²SCAN+rVV10", "program": "dft", "known_error": "In our tests on 74 crystals, none a known magnet or with a U, 83 quadrupole couplings lay typically 10% from the measured ones, but small ones can be far off, and in four salts with nearly degenerate d orbitals Fe's Mössbauer splittings were mostly 1.6 to 3 times too large."}, "notes": ["The gradients are for atoms at rest. Vzz is the tensor's principal value of largest size. A coupling is the size of eQVzz/h, for the isotope's tabulated quadrupole moment Q (Stone, IAEA, INDC(NDS)-0833, 2021). A site's number counts its element's sites in the structure's order.", "Spin–orbit coupling is left out, which can move the gradients at and beside Pt. In our tests it moved some heavy elements' by next to nothing, and Bi's in Bi₂Se₃ by over half.", "The gradients are those of the magnetic state, whose order, uneven filling of the orbitals or slight distortion can give a site a gradient or an asymmetry that the structure's symmetry forbids. Where it makes a site's atoms differ, the largest is given. An NQR line leaves out the hyperfine field of that order, which would split it."], "caution": "The crystal's structure or ground state is in some doubt; see the notes after the results.", "values": {"sites": {"La1": {"Vzz_1e21_V_per_m2": 1.67, "asymmetry": 0.02, "isotope": "139La", "quadrupole_coupling_size_MHz": 8.31, "highest_NQR_line_MHz": 1.78}, "La2": {"Vzz_1e21_V_per_m2": 0.78, "asymmetry": 0.37, "isotope": "139La", "quadrupole_coupling_size_MHz": 3.9, "highest_NQR_line_MHz": 0.823}, "La3": {"Vzz_1e21_V_per_m2": -3.21, "asymmetry": 0.7, "isotope": "139La", "quadrupole_coupling_size_MHz": 16.0, "highest_NQR_line_MHz": 3.24}, "Pt": {"Vzz_1e21_V_per_m2": null}, "As": {"Vzz_1e21_V_per_m2": 1.34, "asymmetry": 0.38, "Vzz_axis": "at 54° to its shortest bond (to La)", "isotope": "75As", "quadrupole_coupling_size_MHz": 10.1, "highest_NQR_line_MHz": 5.15}, "S1": {"Vzz_1e21_V_per_m2": -1.1, "asymmetry": 0.48, "isotope": "33S", "quadrupole_coupling_size_MHz": 1.85, "highest_NQR_line_MHz": 0.958}, "S2": {"Vzz_1e21_V_per_m2": -0.87, "asymmetry": 0.61, "isotope": "33S", "quadrupole_coupling_size_MHz": 1.45, "highest_NQR_line_MHz": 0.771}}}, "structure": {"cell": {"a": 18.528, "b": 4.225, "c": 8.532, "beta": 102.96}, "sites": [["La", "4i", 0.1672, 0, 0.0831], ["La", "4i", 0.1663, 0, 0.5849], ["La", "4i", 0.4991, 0, 0.2469], ["Pt", "2a", 0, 0, 0], ["As", "4i", 0.3337, 0, 0.666], ["S", "2c", 0, 0, 0.5], ["S", "4i", 0.3316, 0, 0.1655]], "relaxed_in": "r²SCAN+rVV10", "starting_structure": "a calculated one from the Alexandria database"}, "ground_state": {"method": "r²SCAN+rVV10", "program": "dft", "energy_above_hull_meV_per_atom": 50, "magnetic_order": "ferromagnetic", "kind_of_order_is_decided_in_this_method": false}, "notes_on_the_results": {"notes": ["In 10²¹ V/m², Vzz comes out as −13.1 (asymmetry 0.40) at Pt. That isn't given as a value, since it's what is left of large parts that cancel, on which our codes have disagreed.", "By Löwdin's projections, As's p orbital along the axis of Vzz holds 1.31 electrons, and the two across it 1.31 each on average. These counts move charge from anions to cations, so they compare only between sites with like neighbours, and to about 0.03 electron. In our tests an imbalance of under 0.2 electron followed the gradient poorly.", "At La1, La2, La3, S1 and S2, a coarser mesh of k-points may change the gradient by up to a quarter, or by 0.04 × 10²¹ V/m² where it is small.", "The remaining notes are on the crystal's structure and ground state.", "The magnetic order is undecided, since a rougher run with opposed spins, which are slight within the atomic spheres, ended near or below parallel spins and wasn't followed up. DFT often gives a metal weak moments that the real one lacks, so this one's may not be real."]}, "run_times": {"this_property": ["r²SCAN+rVV10 single point with electric field gradients, 2 runs (12 atoms, spin-polarised): 53 s (288 k-points) and 1.9 min (648 k-points) on 16 vCPUs (AMD EPYC).", "r²SCAN+rVV10 single point (12 atoms, 288 k-points, spin-polarised): 75 s on 16 vCPUs (AMD EPYC).", "Together these used 64 vCPU-minutes."]}}